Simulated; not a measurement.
{"formula": "Sr3Au4", "space_group": "Immm", "property": "Mössbauer parameters", "of": {"nucleus": "197Au"}, "method": {"name": "r²SCAN", "program": "dft", "known_error": "Those of linear gold(I) were 11 to 38% too small, and those of square-planar gold(III) up to 1.9 mm/s off, most of all where the measured one is near zero."}, "notes": ["Spin–orbit coupling is left out, which can move the gradients at and beside Au. In our tests it moved some heavy elements' by next to nothing, and Bi's in Bi₂Se₃ by over half.", "The line was fitted to shifts from −1.47 to +2.45 mm/s, so one outside that range may be further off."], "structure": {"cell": {"a": 4.189, "b": 4.578, "c": 20.483}, "sites": [["Sr", "2a", 0, 0, 0], ["Sr", "4j", 0.5, 0, 0.3153], ["Au", "4i", 0, 0, 0.4331], ["Au", "4j", 0.5, 0, 0.1515]], "relaxed_in": "r²SCAN", "starting_structure": "a guess, made by putting other elements into another crystal's structure, and relaxing or resizing it with learned potentials"}, "values": {"sites": {"Au1": {"isomer_shift_mm_per_s": null, "quadrupole_splitting_mm_per_s": 2.35, "Vzz_1e21_V_per_m2": 21.1, "asymmetry": 0.56, "Vzz_axis": "along a"}, "Au2": {"isomer_shift_mm_per_s": null, "quadrupole_splitting_mm_per_s": 2.14, "Vzz_1e21_V_per_m2": 19.9, "asymmetry": 0.27, "Vzz_axis": "along a"}}}, "ground_state": {"method": "r²SCAN", "program": "dft", "energy_above_hull_meV_per_atom": 0, "magnetic_order": "none"}, "notes_on_the_results": {"notes": ["The parameters are for atoms at rest. Velocities are for the γ ray of 77.3 keV. The splitting has the sign of eQVzz, for the ground level's tabulated quadrupole moment Q of +547 mb (Stone, IAEA, INDC(NDS)-0833, 2021). A site's number counts its element's sites in the structure's order.", "At Au1 the isomer shift comes out as +5.85 mm/s.", "At Au2 the isomer shift comes out as +6.46 mm/s.", "By Löwdin's projections in the DFT code, Au1's d orbitals hold 9.73 electrons, and dxy + dx²−y² − (dxz + dyz)/2 − dz² is −0.01, with z along the axis of Vzz; Au2's d orbitals hold 9.72 electrons, and dxy + dx²−y² − (dxz + dyz)/2 − dz² is −0.01, with z along the axis of Vzz. These counts move charge from anions to cations, so they compare only between sites with like neighbours, and to about 0.03 electron. A positive imbalance makes Vzz more positive, but uneven p orbitals, which aren't counted, often outweigh it.", "The isomer shift is against a source in Pt, from the density at the nucleus by a straight line that is fitted to the measured shifts of 12 sites. It misses those by nearly a fifth of their range, so the shift isn't given as a value."]}, "run_times": {"this_property": ["r²SCAN single point with electric field gradients (7 atoms, 1,920 k-points): 59 s on 4 vCPUs (Intel Xeon).", "r²SCAN single point with electric field gradients on a coarser k-mesh as a check (7 atoms, 1,125 k-points): 1.9 min on 4 vCPUs (Intel Xeon).", "r²SCAN single point (7 atoms, 432 k-points): 26 s on 4 vCPUs (AMD EPYC).", "Together these used 13 vCPU-minutes."]}}